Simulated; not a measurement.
{"formula": "MnGeO3", "space_group": "C2/c", "property": "Bader charges", "method": {"name": "r²SCAN+U (U = 1.7 eV on Mn), with Bader's analysis of the density", "program": "our DFT code", "known_error": "In our tests on over 100 crystals, our DFT code's and VASP's mean charges of an element differed by 0.01 e in the median, and by about 0.3 e at most, in perchlorates, where our DFT code's match a calculation with all the electrons."}, "notes": ["A Bader charge is not an oxidation state: in a salt it's usually smaller, and in an alloy it also counts how the atoms share the space.", "Our own script averages the atoms' charges, and gives any maximum of the density on a bond between two like atoms of a non-metal or metalloid to those atoms.", "The remaining notes are on the crystal's structure and ground state.", "In our tests on oxides of divalent Mn or Ni, the gap in r²SCAN with a U was mostly too narrow, by up to 1.8 eV.", "r²SCAN+U can choose the wrong magnetic order, or give one to a crystal that really has none."], "values": {"mean_charges_e": {"Mn": 1.58, "Ge": 2.45, "O": -1.34}, "mean_basin_volumes_Å3": {"Mn": 10.0, "Ge": 8.0, "O": 13.9}}, "structure": {"cell": {"a": 9.943, "b": 9.283, "c": 5.272, "beta": 101.59}, "sites": [["Mn", "4e", 0, 0.0954, 0.25], ["Mn", "4e", 0, 0.7238, 0.25], ["Ge", "8f", 0.2018, 0.4082, 0.2823], ["O", "8f", 0.1194, 0.0918, 0.6421], ["O", "8f", 0.1198, 0.2617, 0.1233], ["O", "8f", 0.1434, 0.4376, 0.5807]], "relaxed_in": "r²SCAN+U (U = 1.7 eV on Mn)", "starting_structure": "a calculated one from the Materials Project"}, "ground_state": {"method": "r²SCAN+U", "program": "our DFT code", "energy_above_hull_meV_per_atom": 0, "magnetic_order": "antiferromagnetic"}, "run_times": {"this_property": ["Our DFT code, r²SCAN+U single point with Bader charges (20 atoms, 180 k-points, spin-polarised): 45 s on 16 vCPUs (AMD EPYC)."]}}